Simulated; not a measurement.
{"step": "RuH* → Ru* + H*", "face": "RuAl(100)", "about": "Part of a network of reactions for the thermal atomic layer deposition of RuAl on itself. The slab was cut from the crystal at rev-vdW-DF2's lattice (a = 2.993 Å), and is 8.8 Å thick, with its lowest 57% of atoms held and Al outermost. In rev-vdW-DF2 it had the lowest surface energy of 8 endings of 5 low-index faces that aren't polar, each in its smallest cell, at chemical potentials midway between those of the film's equilibria with its two neighbouring solids. In rev-vdW-DF2's tests of this slab with Cl, CO and an adatom, a finer k-mesh than the energies' moved an energy of adsorption by up to 0.02 eV (0.9%), a wider cell (where the site was the same) by 0.02 eV (0.9%), and more held layers by 0.02 eV (1.2%), where the percentages are of those energies' mean size.", "method": "Plane-wave PAW DFT in our DFT code. rev-vdW-DF2 made the structures and vibrations, from starts that learned potentials proposed, and r²SCAN+rVV10, optB88-vdW and RPBE are single points on those structures. optB88-vdW is close kin to rev-vdW-DF2, so their agreement shows little, and RPBE has no dispersion, so it binds large fragments too weakly. A star marks what is adsorbed. Each fragment is alone in its cell on a clean face, where a film that grows is crowded and rough. Energies are electronic, with no zero-point energy unless they say so. The slab is Al48Ru36, with its lowest 48 atoms held, in a cell of 1.07 nm² by 25 Å, with a dipole correction. Its k-mesh is 2×2 shifted for structures and 3×3 for energies, which are extrapolated from a Gaussian smearing of 0.2 eV. Each energy had a search for lower electronic states. rev-vdW-DF2's also tested for a magnet, and the other methods have spin only where it found one. Wavenumbers are with the slab held still, so by the reduced mass the stretch of a bond to one of its atoms is too low, by up to about half where that atom is much the lighter. Reactants and products are each at their lowest found, and apart, from runs that aren't among those timed here. Atoms count as bonded within 1.22 times the sum of their covalent radii plus 0.1 Å, and hollows of different stacking aren't told apart.", "search": "The learned potential PET-MAD began 18 scans and 40 guesses with the bonds half made, and refined the lowest, which it also tried at 24 other places. Another learned potential climbed from 32 copies of the lowest tops. DFT tried 1 of the lowest paths, and a lower one may exist. Moves between sites and conformers are taken to be faster than the step. One calculator jumped between all these structures, which is the likely cause of any warning on its trajectory's energy.", "known_errors": ["Against 15 barriers of small molecules on Ru, Rh, Ir and NiAl, derived from measurements (three are those of functionals that match molecular beams, one of them RPBE), the mean absolute error was 0.41 eV (46% of the mean size) in rev-vdW-DF2, 0.50 (55%) in r²SCAN+rVV10, 0.35 (39%) in optB88-vdW and 0.16 (18%) in RPBE. On average rev-vdW-DF2 put the 7 from the gas 0.56 eV (77%) too low, the 5 splittings on the surface 0.29 eV (31%) too low and the 3 recombinations 0.28 eV (22%) too high. In rev-vdW-DF2, 29 differences between them of over 0.2 eV (0.87 on average) were 58% off, and 86% had the right sign. So rev-vdW-DF2 missed our pass mark (0.2 eV and 25%, with differences under 50% off and 85% right in sign). RPBE met it. Trends between faces are barely tested. No measured case had a halogen, a precursor or a large ligand, or was on Mo or a silicide.", "In all 26 whole reactions that were checked against tabulated enthalpies (of metal halides, carbonyls and RuO₄), all four methods put the way from the gaseous precursor to the film too far uphill, by a mean 1.6 to 1.9 eV a molecule (47% to 57% of the mean size). Their spread doesn't show this error, and how it's shared among the steps is unknown.", "A random 162 steps were searched again on PET-MAD alone, about three times as hard and from another seed. In rev-vdW-DF2 its top was over 0.1 eV lower (about 14% of a typical barrier) in 24, and that much higher in 11. Only 10 of the lower ones were converged saddles that lead to the products, and those were at most 0.5 eV lower.", "As a test of the program alone, VASP made r²SCAN+rVV10 single points on the same structures for 1099 steps of smaller fragments without spin. Its barriers differed from our DFT code's by a mean 0.004 eV (0.6% of their mean size), and by at most 0.03."], "outcome": "The top is a saddle that was converged on DFT's forces, with a negative curvature along its mode. DFT relaxations from its two sides gave the structures before and after it. Those could stop at 0.05 eV/Å, so either may be a shelf and no true minimum.", "top_above_the_reactants_eV": {"rev-vdW-DF2": 0.73, "r²SCAN+rVV10": 0.8, "optB88-vdW": 0.75, "RPBE": 0.78, "range": "0.07 eV, 9% of their mean size (0.07 eV without RPBE)"}, "reaction_energy_eV": {"rev-vdW-DF2": 0.24, "r²SCAN+rVV10": 0.49, "optB88-vdW": 0.14, "RPBE": 0.16, "range": "0.35 eV, 136% of their mean size (0.35 eV without RPBE)", "signs": "agree"}, "rates": {"about": "By transition-state theory, at kT/h over the highest in free energy of the top and the two sides, with no tunnelling, diffusion or count of equivalent paths. Where two fragments meet, a constant is per site, and is to be multiplied by both coverages. The adsorbate's atoms vibrate harmonically on a rigid slab, with imaginary modes and those under 50 cm⁻¹ raised to that, which understates the entropy of what is loosely bound.", "°C": [200, 300, 400], "forward": {"rev-vdW-DF2_zero_point_change_to_the_top_eV": -0.04, "rev-vdW-DF2_prefactor_over_the_top_at_300_°C_per_s": "3.5e+12", "log10_rate_constant_per_s": {"rev-vdW-DF2": [5.2, 6.5, 7.4], "r²SCAN+rVV10": [4.5, 5.9, 6.9], "optB88-vdW": [5.0, 6.3, 7.3], "RPBE": [4.6, 6.0, 7.0], "range": [0.7, 0.6, 0.5], "range_without_RPBE": [0.7, 0.6, 0.5]}}, "backward": {"rev-vdW-DF2_zero_point_change_to_the_top_eV": -0.05, "rev-vdW-DF2_prefactor_over_the_top_at_300_°C_per_s": "7.1e+12", "log10_rate_constant_per_s": {"rev-vdW-DF2": [8.2, 9.0, 9.6], "r²SCAN+rVV10": [10.1, 10.6, 11.0], "optB88-vdW": [6.9, 8.0, 8.7], "RPBE": [6.7, 7.8, 8.6], "range": [3.4, 2.8, 2.4], "range_without_RPBE": [3.2, 2.6, 2.3]}}}, "in_rev-vdW-DF2": {"apart": {"RuH*": "Ru to 4 Al and 1 Ru", "Ru*": "Ru to 4 Al and 1 Ru", "H*": "H to 1 Al"}, "along_the_path": {"before": {"eV_against_the_top_on_the_structures_mesh": -0.72, "parting_Ru1–H2_Å": 1.64, "bonded": "Ru to 4 Al and 1 Ru"}, "top": {"eV_against_the_top_on_the_structures_mesh": 0.0, "parting_Ru1–H2_Å": 2.16, "bonded": "Ru to 4 Al and 1 Ru; H to 2 Al and 1 Ru"}, "after": {"eV_against_the_top_on_the_structures_mesh": -0.28, "parting_Ru1–H2_Å": 3.29, "bonded": "Ru to 4 Al and 1 Ru; H to 1 Ru"}}, "at_the_top": {"bonds_to_the_slab_Å": {"Ru1–Al(s)": [2.42, 2.42, 2.54, 2.54], "Ru1–Ru(s)": [2.93], "H2–Ru(s)": [1.88], "H2–Al(s)": [1.92, 1.92]}, "bader_charge_e": -2.22, "bader_charges_e": {"Ru1": -1.78, "H2": -0.44}, "work_function_eV": {"clean": 3.36, "with_it": 3.56}, "d_band_centre_of_the_bonded_atoms_when_clean_eV": -1.24, "largest_move_of_a_slab_atom_Å": 0.19, "wavenumbers_cm-1": "598i 130 138 182 907 926", "structure_Å": "Ru1 0.00 0.00 1.49; H2 -1.11 -1.66 0.67; Ru(s) 0.12 0.18 -1.43; Al(s) -0.25 2.13 0.13; Al(s) 2.07 0.59 0.13; Al(s) -1.97 -0.05 0.08; Al(s) 0.72 -1.84 0.08; Ru(s) -1.49 -2.24 -1.08"}}, "run_times": ["a search for a fragment's poses with the learned potential PET-MAD (86 atoms): 172 s on 16 vCPUs (Intel Xeon).", "a search for a step's saddles with the learned potential PET-MAD (86 atoms): 651 s on 16 vCPUs (AMD EPYC).", "rev-vdW-DF2 search for a saddle and its ends in our DFT code, with the learned potential PET-MAD choosing the steps (86 atoms): 510 s on 16 vCPUs (AMD EPYC).", "rev-vdW-DF2 relaxation of a slab in our DFT code (84 atoms): 28 s on 16 vCPUs (AMD EPYC).", "rev-vdW-DF2 single point on a slab in our DFT code, with a search for lower electronic states, 3 runs (84 to 86 atoms): 19 to 321 s each on 16 vCPUs (AMD EPYC, Intel Xeon).", "r²SCAN+rVV10 single point on a slab in our DFT code, with a search for lower electronic states, 2 runs (84 to 86 atoms): 89 to 226 s each on 16 vCPUs (AMD EPYC).", "optB88-vdW single point on a slab in our DFT code, with a search for lower electronic states, 2 runs (84 to 86 atoms): 36 to 42 s each on 16 vCPUs (AMD EPYC).", "RPBE single point on a slab in our DFT code, with a search for lower electronic states, 2 runs (84 to 86 atoms): 21 to 53 s each on 16 vCPUs (AMD EPYC, Intel Xeon).", "searches for saddles and their ends with a learned potential, and not DFT (86 atoms): 6 s on one shared H100.", "rev-vdW-DF2 force constants of an adsorbate by finite differences in our DFT code (86 atoms): 143 s on 16 vCPUs (AMD EPYC)."]}